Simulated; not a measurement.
{"formula": "AgCd2GaSe4", "space_group": "I-42m", "property": "electric field gradients and quadrupole couplings", "method": {"name": "r²SCAN+rVV10", "program": "dft", "known_error": "In our tests on 74 crystals, 83 quadrupole couplings of various elements lay typically 10% from the measured ones, and within 25% four times in five, though small ones can be far off."}, "notes": ["The gradients are for atoms at rest. Vzz is the tensor's principal value of largest size. A coupling is the size of eQVzz/h, for the isotope's tabulated quadrupole moment Q (Stone, IAEA, INDC(NDS)-0833, 2021).", "The remaining notes are on the crystal's structure and ground state.", "r²SCAN+rVV10 puts Cu's and Ag's filled d levels too high, so such a compound's gap is typically 0.6 to 1.1 eV too narrow, and can close."], "values": {"sites": {"Ag": {"Vzz_1e21_V_per_m2": 5.5, "asymmetry": 0.0}, "Cd": {"Vzz_1e21_V_per_m2": -0.186, "asymmetry": 0.0}, "Ga": {"Vzz_1e21_V_per_m2": 0.187, "asymmetry": 0.0, "Vzz_axis": "along c", "isotope": "69Ga", "quadrupole_coupling_size_MHz": 0.775, "highest_NQR_line_MHz": 0.388}, "Se": {"Vzz_1e21_V_per_m2": 13.5, "asymmetry": 0.59}}}, "structure": {"cell": {"a": 6.056, "c": 11.52}, "sites": [["Ag", "2a", 0, 0, 0], ["Cd", "4d", 0, 0.5, 0.25], ["Ga", "2b", 0, 0, 0.5], ["Se", "8i", 0.2333, 0.2333, 0.383]], "relaxed_in": "r²SCAN+rVV10", "starting_structure": "a calculated one from the Alexandria database"}, "ground_state": {"method": "r²SCAN+rVV10", "program": "dft", "energy_above_hull_meV_per_atom": 2, "magnetic_order": "none"}, "notes_on_the_results": {"notes": ["By Löwdin's projections, Ga's p orbital along the axis of Vzz holds 0.59 electrons, and the two across it 0.57 each on average. These counts move charge from anions to cations, so they compare only between sites with like neighbours, and to about 0.03 electron. So small an imbalance says little about the gradient."]}, "run_times": {"this_property": ["r²SCAN+rVV10 single point with electric field gradients (8 atoms, 200 k-points): 32 s on 4 vCPUs (Intel Xeon).", "r²SCAN+rVV10 single point (8 atoms, 200 k-points): 53 s on 4 vCPUs (Intel Xeon).", "Together these used 5.7 vCPU-minutes."]}}